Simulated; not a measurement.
{"formula": "KLaTe2", "space_group": "R-3m", "property": "point defect", "of": {"defect": "F on Te's site"}, "method": {"name": "HSE06 supercell at one k-point, with the atoms held where r²SCAN+rVV10 left them after a search in PBEsol, and corrected for its size", "program": "VASP 6.6.1, with our DFT code for the band gap and the permittivities, and pydefect 0.10.1 for the correction"}, "notes": ["Charges from +1 to −1 were calculated, in a supercell of 48 atoms whose images lie 12.7 Å apart. There, at one mean-value k-point, away from Γ, VASP relaxed eleven defect structures with PBEsol, and then, with r²SCAN+rVV10, the best at each charge that the defect held. A relaxation stops, often at its first step in the second functional, once it is predicted to gain under 4 meV more in the first or 8 meV in the second, and that gain is counted. One that runs out of steps may have up to 50 meV left. The size correction (after Kumagai and Oba) uses a static permittivity of 7.5 to 13.7 by axis.", "Only the nearest neighbours are listed, so longer bonds may be left out.", "A shallow level's depth isn't the hybrid's own, since the model takes its mass and permittivity from the study in r²SCAN.", "The remaining notes are on the crystal's structure and ground state.", "The gap in r²SCAN+rVV10 is typically 20 to 30% too narrow, by our tests.", "With spin–orbit coupling a gap in r²SCAN+rVV10 is usually too narrow, so it needn't be nearer the real one than the gap without."], "caution": "Some of these results are doubtful; see the notes after them.", "structure": {"cell": {"a": 4.686, "c": 24.219}, "sites": [["K", "3a", 0, 0, 0], ["La", "3b", 0, 0, 0.5], ["Te", "6c", 0, 0, 0.2402]], "relaxed_in": "r²SCAN+rVV10", "starting_structure": "a measured one from the Crystallography Open Database"}, "values": {"host_band_gap_eV": 2.2, "stable_charges": [1, 0], "transition_levels": [{"charges": "+1/0", "above_valence_band_eV": 2.14, "below_conduction_band_eV": 0.06, "kind": "shallow donor"}]}, "ground_state": {"method": "r²SCAN+rVV10", "program": "our DFT code", "energy_above_hull_meV_per_atom": 0, "magnetic_order": "none"}, "notes_on_the_results": {"notes": ["VASP then ran HSE06 on two of the defect's structures and on the perfect cell, with the atoms held. Those are the states that were stable in r²SCAN or might become so, and the hybrid hasn't tested any other charge. The valence-band top is the perfect cell's highest level, moved by r²SCAN's step from its k-point to the true top, and the gap of 2.2 eV is HSE06's by our DFT code. These values leave out spin–orbit coupling, which narrows the ground state's gap by 0.25 eV.", "As the Fermi level rises through the gap, the defect's charge goes from +1 to 0. (+1/0) is shallow: no deeper state of its electron was found, and a hydrogen-like model with a calculated band mass of 0.55 free-electron masses binds it by roughly 0.06 eV. No negative state was found to be stable in the gap.", "Counting from the valence-band top, the study from r²SCAN+rVV10's energies, in the same gap, has (+1/0) shallow, about 0.06 eV from the conduction-band bottom by a hydrogen-like model.", "At a charge of +1, it has 2 La at 2.43 Å, where Te had 3 La at 3.24 Å and 3 K at 3.52 Å (of which 3 K are now 3.88 to 4.52 Å away and 1 La is now 3.70 Å away), and lies 1.1 Å off the site.", "In HSE06 some of the charge is in a band at a charge of 0, so that state is left out.", "Much of the conduction-band bottom lies on La, whose 4f levels r²SCAN+rVV10 misplaces, so the defect's levels are less sure than usual. At a charge of −1 the extra electrons spread widely from each of the search's usual starting structures that settled in PBEsol, whose conduction band lies too low. So four distorted starting structures were relaxed again at a k-point where that band lies 0.28 eV higher. None gave a settled structure with those electrons localised in the gap. A DX centre isn't ruled out.", "These further numbers aren't settled. A state at a charge of 0 isn't counted, since some of the charge is in a band. If it is counted, then by HSE06's own states, at +1 and 0, (+1/0) lies 0.04 eV below the conduction-band bottom. The energy of so spread an electron depends on the cell. At its one k-point, the perfect crystal's lowest empty level lies 0.13 eV above the conduction-band bottom, and the electron gains up to 0.07 eV by exchange with itself."], "on_the_method": {"known_error": "Twenty donors' levels were 0.13 eV from measured ones on average, but the eight deeper than 0.1 eV were 0.3 off and the worst 1.2."}}, "run_times": {"this_property": ["Our DFT code, r²SCAN single point, 2 runs (4 atoms): 5 s (64 k-points) and 7 s (256 k-points) on 4 vCPUs (AMD EPYC).", "Our DFT code, r²SCAN single point with band energies, 2 runs (4 atoms, 64 k-points): 5 s (bands at 13 k-points) and 7 s (bands at 48 k-points) on 4 vCPUs (AMD EPYC).", "Our DFT code, HSE06 single point with band energies (4 atoms, 64 k-points, bands at 1 k-point): 24 s on 16 vCPUs (AMD EPYC).", "Our DFT code, r²SCAN single point with band energies (4 atoms, 108 k-points, bands at 4 k-points): 6 s on 4 vCPUs (AMD EPYC).", "Our DFT code, r²SCAN DFPT Γ-point phonons, permittivity and Born charges with their ground state (4 atoms, 108 k-points, further k-points of its own for the field's response): 29 s on 4 vCPUs (AMD EPYC).", "pydefect, finite-size charge corrections, 12 runs: 2 to 3 s each on 4 vCPUs, summing to 28 s.", "Its runs, timed or not, include those on the perfect crystal, and the semilocal search for the defect's structures."]}}